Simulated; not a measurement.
{"formula": "AgAsSe2", "space_group": "R-3m", "property": "an insulator's gap by self-consistent GW, with excitons in the screening", "method": {"name": "QSGW with the vertex, starting from the crystal as relaxed in r²SCAN", "program": "VASP 6.6.1; our DFT code", "as_run": ["QSGW with the vertex, by VASP on top of our DFT code's G₀W₀, on the structure that r²SCAN relaxed in our DFT code, without spin–orbit coupling or phonons. Starting from HSE06, the levels and orbitals are iterated in both G and the screening, first plainly and then with the attraction between electrons and holes in the screening."], "in_general": "Quasiparticle self-consistent GW, with a vertex that adds the attraction between electrons and holes to its screening, and so removes most of plain QSGW's excess. A like method missed measured gaps by 0.3 eV on average over 101 crystals (Großmann and colleagues, 2025). Spin–orbit coupling and phonons, which both narrow gaps, are left out. Our DFT code calculates the first step and VASP the further cycles. Our own scripts extrapolate the first step in plane waves and k-points, add the cycles' change, corrected for their coarse mesh, and interpolate onto denser bands."}, "notes": ["QSGW with the vertex, by VASP on top of our DFT code's G₀W₀, on the structure that r²SCAN relaxed in our DFT code, without spin–orbit coupling or phonons. Starting from HSE06, the levels and orbitals are iterated in both G and the screening, first plainly and then with the attraction between electrons and holes in the screening.", "The attraction between electrons and holes makes the electrons screen more strongly, and that is what narrows the gap."], "structure": {"cell": {"a": 3.892, "c": 19.619}, "sites": [["Ag", "3a", 0, 0, 0], ["As", "3b", 0, 0, 0.5], ["Se", "6c", 0, 0, 0.2454]], "relaxed_in": "r²SCAN", "starting_structure": "a measured one from the Crystallography Open Database"}, "values": {"band_gap_by_QSGW_with_the_vertex_in_eV": null, "least_direct_gap_by_QSGW_with_the_vertex_in_eV": null}, "notes_on_the_results": {"notes": ["Band gap by QSGW with the vertex: not settled. It is roughly 0.3 eV, but the error is too large to count it.", "Between the two edge states HSE06 gives a gap of 0.38 eV, one step of GW from it gives 0.28, QSGW gives 0.36 and QSGW with the vertex gives 0.29."], "on_the_method": {"caveats": ["The vertex's step is from 32 k-points, with 14 filled bands and 22 empty ones. The numerical error is about ±0.31 eV, its largest part from the wide broadening with which the cycles were run."]}}, "run_times": {"this_calculation": ["Our DFT code, G₀W₀@HSE06 quasiparticle energies with their ground state, 2 runs (4 atoms, 228 bands, 100 eV screening cutoff): 28 s (4 k-points) and 3.5 min (64 k-points) on 4 vCPUs (Intel Xeon).", "Our DFT code, G₀W₀@HSE06 quasiparticle energies with their ground state, 4 runs (4 atoms): from 27 s (4 k-points, 446 bands, 165 eV screening cutoff) to 6.0 min (196 k-points, 228 bands, 100 eV screening cutoff) on 16 vCPUs (AMD EPYC), summing to 9.6 min.", "Our DFT code, r²SCAN single point with band energies, 2 runs (4 atoms, 256 k-points): 4 s (bands at 2 k-points) and 6 s (bands at 34 k-points) on 4 vCPUs (Intel Xeon)."]}}